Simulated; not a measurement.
{"material": "SrHfO₃/KNbO₃ on SrHfO₃(001)", "family": "junctions of perovskite oxides", "design": {"substrate": "SrHfO3", "face": "001", "first": "SrHfO3", "second": "KNbO3"}, "junction": "SrHfO₃/KNbO₃ on SrHfO₃(001)", "structure": "perovskite", "substrate": "SrHfO₃", "face": "(001)", "method": {"program": "dft", "version": "0.2.0 for most permittivities and relaxations of superlattices", "settings": "PAW at 520 eV. Each layer is relaxed in r²SCAN as a strained bulk crystal. Its band edges are those of a dielectric-dependent hybrid, which is PBE0 with its share of exact exchange set once to the inverse of the layer's electronic permittivity in r²SCAN. r²SCAN adds the shifts from a finer k-mesh and from spin–orbit coupling. The potentials at the atoms of an r²SCAN superlattice line up the two layers, whose middles are held while the interfaces relax, and the barriers are the mean of its two interfaces'."}, "check_against_measurements": {"summary": "The barrier for holes was compared with five measured junctions (Schafranek et al., 2011; Treske et al., 2015; Baniecki et al., 2017; Kim et al., 2019; Hoffmann et al., 2026), which are too few for a verdict. Two of the five are photoemission values that their authors think 0.3 and 0.4 eV too small, and two more junctions were left out since laboratories disagree. Its mean error was 0.58 eV in a value, more than the measured values' mean size of 0.34 eV, and 0.43 eV in a change between two junctions, which beats predicting no change (0.73 eV) only through one of the five. Two barriers calculated as 1.1 eV were measured as 0.16 and 0.30 eV, and one calculated as −0.54 eV as 0.15 eV. HSE06, which hadn't been chosen beforehand, did better on the same five, with 0.37 eV in a value and 0.16 eV in a change. The barrier for electrons did worse than predicting no change, with a mean error of 1.2 eV on six junctions, whose values were derived from valence offsets and gaps, or from tunnelling fits that their authors call underestimates (Kim et al., 2017 and 2019; Cho et al., 2021). Alloys and the gaps are unchecked.", "properties": {"barrier for holes": {"bar": "missed, with too few cases, an error in a change of 0.43 eV, against a bar of 0.35 and 0.73 for predicting no change, and an error in a value of 0.58 eV, against a bar of 0.17", "least_change_taken_as_resolved": "0.75 eV"}}, "failed": {"barrier for electrons": "an error in a change of 0.83 eV, against a bar of 0.13 and 0.27 for predicting no change"}}, "warnings": "An alloy is one small ordered cell, the interfaces are undoped, and the atoms don't vibrate. Whether a layer could be grown, or would relax its strain, separate or take another structure, is untested. Each bulk layer keeps a centre of inversion, so a ferroelectric is calculated unpolarised. The superlattice's free planes can polarise. In five junctions with a titanate, barring their moves in the plane changed the r²SCAN line-up by up to 0.05 eV. Relaxed in the DFT code's r²SCAN, eleven alloys' lattice constants lay from 0.1% below to 0.8% above the interpolated ones, so an alloy's strains can be out by that much. Two B cations in equal amounts are in rock-salt order, whose gap may be far from a random alloy's. The layers share an AO plane at one interface and a BO₂ plane at the other, and the barriers are the mean of the two. Those planes leave no charge even where the cations' valences differ, so any electron gas is left out.", "definitions": "The barrier for electrons is the second layer's conduction edge less the first's, and that for holes is the first's valence edge less the second's. Of the four methods, the last is the result, and the only one that the check against measurements speaks of. The substrate only sets the lattice in the plane. Strain is positive under tension, against a lattice that in an alloy is interpolated linearly between calculated ones.", "barriers_from_the_first_layer_into_the_second_eV": {"r²SCAN": {"electrons": -2.674, "holes": -0.282}, "HSE06": {"electrons": -2.824, "holes": -0.348}, "dielectric-dependent hybrid": {"electrons": -3.017, "holes": -0.774}, "that hybrid with spin–orbit coupling": {"electrons": -2.992, "holes": -0.729}}, "calculated_alignment": "straddling (type I)", "layers": [{"material": "SrHfO₃", "is_an_ordered_model_of_an_alloy": false, "strains_along_the_cell_vectors_in_the_plane_percent": [0.0, 0.0], "principal_strains_in_the_plane_percent": [0.0, 0.0], "strain_along_the_growth_percent": -0.1, "mean_bonds_A": {"Hf–O": 2.082}, "mean_B_O_B_angles_degrees": {"in the plane": 158.0, "across the plane": 157.3}, "electronic_permittivity_r2scan": 4.08, "share_of_exact_exchange": 0.245, "orbitals_of_the_edges_r2scan": {"valence": {"O 2p": 0.979, "Hf 5p": 0.009, "Hf 4f": 0.009}, "conduction": {"O 2p": 0.023, "Hf 5d": 0.977}}, "gap_eV": {"r²SCAN": 4.762, "HSE06": 5.842, "dielectric-dependent hybrid": 6.542, "that hybrid with spin–orbit coupling": 6.437}, "structure_before_relaxing_A": {"symbols": ["O", "O", "O", "O", "O", "O", "O", "O", "O", "O", "O", "O", "Hf", "Hf", "Hf", "Hf", "Sr", "Sr", "Sr", "Sr"], "cell": [[5.78, 0.0, 0.0], [0.0, 5.78, 0.0], [0.0, 0.0, 8.174]], "positions": [[1.3005, 1.5895, -0.204354], [4.1905, 1.3005, 0.204354], [1.5895, 4.4795, -0.204354], [4.4795, 4.1905, 0.204354], [0.288995, 0.0, 2.0435], [2.601005, 2.89, 2.0435], [1.3005, 1.5895, 4.291354], [4.1905, 1.3005, 3.882646], [1.5895, 4.4795, 4.291354], [4.4795, 4.1905, 3.882646], [-0.288995, 0.0, 6.1305], [3.178995, 2.89, 6.1305], [0.0, 0.0, 0.0], [2.89, 2.89, 0.0], [0.0, 0.0, 4.087], [2.89, 2.89, 4.087], [2.89, 0.0, 2.0435], [0.0, 2.89, 2.0435], [2.89, 0.0, 6.1305], [0.0, 2.89, 6.1305]]}, "structure_after_relaxing_A": {"symbols": ["O", "O", "O", "O", "O", "O", "O", "O", "O", "O", "O", "O", "Hf", "Hf", "Hf", "Hf", "Sr", "Sr", "Sr", "Sr"], "cell": [[5.78, 0.0, 0.0], [0.0, 5.78, 0.0], [0.0, 0.0, 8.165971]], "positions": [[1.258834, 1.631939, 7.868337], [4.148834, 1.258061, 0.297634], [1.631166, 4.521939, 7.868337], [4.521166, 4.148061, 0.297634], [0.401186, 0.085236, 2.041493], [2.488814, 2.975236, 2.041493], [1.258834, 1.631939, 4.380619], [4.148834, 1.258061, 3.785352], [1.631166, 4.521939, 4.380619], [4.521166, 4.148061, 3.785352], [5.378814, -0.085236, 6.124478], [3.291186, 2.804764, 6.124478], [0.0, -0.0, 0.0], [2.89, 2.89, 0.0], [0.0, -0.0, 4.082985], [2.89, 2.89, 4.082985], [2.920669, -0.14694, 2.041493], [-0.030669, 2.74306, 2.041493], [2.859331, 0.14694, 6.124478], [0.030669, 3.03694, 6.124478]]}}, {"material": "KNbO₃", "is_an_ordered_model_of_an_alloy": false, "strains_along_the_cell_vectors_in_the_plane_percent": [2.26, 2.26], "principal_strains_in_the_plane_percent": [2.26, 2.26], "strain_along_the_growth_percent": -0.81, "mean_bonds_A": {"Nb–O": 2.023}, "mean_B_O_B_angles_degrees": {"in the plane": 180.0, "across the plane": 180.0}, "electronic_permittivity_r2scan": 5.87, "share_of_exact_exchange": 0.17, "orbitals_of_the_edges_r2scan": {"valence": {"O 2p": 1.0}, "conduction": {"Nb 4d": 1.0}}, "gap_eV": {"r²SCAN": 1.805, "HSE06": 2.669, "dielectric-dependent hybrid": 2.751, "that hybrid with spin–orbit coupling": 2.716}, "structure_before_relaxing_A": {"symbols": ["O", "O", "O", "O", "O", "O", "O", "O", "O", "O", "O", "O", "Nb", "Nb", "Nb", "Nb", "K", "K", "K", "K"], "cell": [[5.78, 0.0, 0.0], [0.0, 5.78, 0.0], [0.0, 0.0, 7.885333]], "positions": [[1.3005, 1.5895, -0.197161], [4.1905, 1.3005, 0.197161], [1.5895, 4.4795, -0.197161], [4.4795, 4.1905, 0.197161], [0.288959, 0.0, 1.971333], [2.601041, 2.89, 1.971333], [1.3005, 1.5895, 4.139828], [4.1905, 1.3005, 3.745505], [1.5895, 4.4795, 4.139828], [4.4795, 4.1905, 3.745505], [-0.288959, 0.0, 5.914], [3.178959, 2.89, 5.914], [0.0, 0.0, 0.0], [2.89, 2.89, 0.0], [0.0, 0.0, 3.942667], [2.89, 2.89, 3.942667], [2.89, 0.0, 1.971333], [0.0, 2.89, 1.971333], [2.89, 0.0, 5.914], [0.0, 2.89, 5.914]]}, "structure_after_relaxing_A": {"symbols": ["O", "O", "O", "O", "O", "O", "O", "O", "O", "O", "O", "O", "Nb", "Nb", "Nb", "Nb", "K", "K", "K", "K"], "cell": [[5.78, 0.0, 0.0], [0.0, 5.78, 0.0], [0.0, 0.0, 7.927491]], "positions": [[1.445004, 1.444995, 7.927456], [4.335004, 1.445005, 3.5e-05], [1.444996, 4.334995, 7.927456], [4.334996, 4.335005, 3.5e-05], [4.8e-05, -1.1e-05, 1.981873], [2.889952, 2.889989, 1.981873], [1.445004, 1.444995, 3.963781], [4.335004, 1.445005, 3.96371], [1.444996, 4.334995, 3.963781], [4.334996, 4.335005, 3.96371], [5.779952, 1.1e-05, 5.945618], [2.890048, 2.890011, 5.945618], [0.0, -0.0, 0.0], [2.89, 2.89, 0.0], [0.0, -0.0, 3.963746], [2.89, 2.89, 3.963746], [2.889981, -1.1e-05, 1.981873], [1.9e-05, 2.889989, 1.981873], [2.890019, 1.1e-05, 5.945618], [-1.9e-05, 2.890011, 5.945618]]}}], "superlattice": {"thicknesses_A": {"KNbO₃": 21.8, "SrHfO₃": 26.5}, "atoms_held": [1, 3, 6, 8, 11, 14, 17, 20, 23, 26, 29, 31, 34, 36, 39, 42, 45, 48, 51, 53, 56, 59, 63, 66, 70, 73, 76, 79, 82, 85, 89, 92, 95, 98, 102, 105, 108, 111, 115, 118], "structure_before_relaxing_A": {"symbols": ["O", "O", "O", "O", "O", "O", "O", "O", "O", "O", "O", "O", "O", "O", "O", "O", "O", "O", "O", "O", "O", "O", "O", "O", "O", "O", "O", "O", "O", "O", "O", "O", "O", "Nb", "Nb", "Nb", "Nb", "Nb", "Nb", "Nb", "Nb", "Nb", "Nb", "Nb", "K", "K", "K", "K", "K", "K", "K", "K", "K", "K", "K", "O", "O", "O", "O", "O", "O", "O", "O", "O", "O", "O", "O", "O", "O", "O", "O", "O", "O", "O", "O", "O", "O", "O", "O", "O", "O", "O", "O", "O", "O", "O", "O", "O", "O", "O", "O", "O", "O", "O", "Hf", "Hf", "Hf", "Hf", "Hf", "Hf", "Hf", "Hf", "Hf", "Hf", "Hf", "Hf", "Hf", "Sr", "Sr", "Sr", "Sr", "Sr", "Sr", "Sr", "Sr", "Sr", "Sr", "Sr", "Sr", "Sr"], "cell": [[5.78, 0.0, 0.0], [0.0, 5.78, 0.0], [0.0, 0.0, 48.340006]], "positions": [[1.445004, 1.444995, 48.339971], [1.445004, 1.444995, 7.927456], [1.445004, 1.444995, 15.854947], [4.335004, 1.445005, 7.927526], [4.335004, 1.445005, 15.855017], [1.444996, 4.334995, 48.339971], [1.444996, 4.334995, 7.927456], [1.444996, 4.334995, 15.854947], [4.334996, 4.335005, 7.927526], [4.334996, 4.335005, 15.855017], [4.8e-05, 5.779989, 1.981873], [4.8e-05, 5.779989, 9.909364], [4.8e-05, 5.779989, 17.836855], [2.889952, 2.889989, 1.981873], [2.889952, 2.889989, 9.909364], [2.889952, 2.889989, 17.836855], [1.445004, 1.444995, 3.963781], [1.445004, 1.444995, 11.891272], [1.445004, 1.444995, 19.818763], [4.335004, 1.445005, 3.96371], [4.335004, 1.445005, 11.891201], [4.335004, 1.445005, 19.818692], [1.444996, 4.334995, 3.963781], [1.444996, 4.334995, 11.891272], [1.444996, 4.334995, 19.818763], [4.334996, 4.335005, 3.96371], [4.334996, 4.335005, 11.891201], [4.334996, 4.335005, 19.818692], [5.779952, 1.1e-05, 5.945618], [5.779952, 1.1e-05, 13.873109], [2.890048, 2.890011, 5.945618], [2.890048, 2.890011, 13.873109], [2.890048, 2.890011, 21.8006], [0.0, 0.0, -0.0], [0.0, 0.0, 7.927491], [0.0, 0.0, 15.854982], [2.89, 2.89, 7.927491], [2.89, 2.89, 15.854982], [0.0, 0.0, 3.963746], [0.0, 0.0, 11.891237], [0.0, 0.0, 19.818728], [2.89, 2.89, 3.963746], [2.89, 2.89, 11.891237], [2.89, 2.89, 19.818728], [2.889981, 5.779989, 1.981873], [2.889981, 5.779989, 9.909364], [2.889981, 5.779989, 17.836855], [1.9e-05, 2.889989, 1.981873], [1.9e-05, 2.889989, 9.909364], [1.9e-05, 2.889989, 17.836855], [2.890019, 1.1e-05, 5.945618], [2.890019, 1.1e-05, 13.873109], [5.779981, 2.890011, 5.945618], [5.779981, 2.890011, 13.873109], [5.779981, 2.890011, 21.8006], [1.258834, 1.631939, 23.544459], [1.258834, 1.631939, 31.71043], [1.258834, 1.631939, 39.876401], [4.148834, 1.258061, 24.139727], [4.148834, 1.258061, 32.305698], [4.148834, 1.258061, 40.471669], [4.148834, 1.258061, 0.297634], [1.631166, 4.521939, 23.544459], [1.631166, 4.521939, 31.71043], [1.631166, 4.521939, 39.876401], [4.521166, 4.148061, 24.139727], [4.521166, 4.148061, 32.305698], [4.521166, 4.148061, 40.471669], [4.521166, 4.148061, 0.297634], [0.401186, 0.085236, 25.883586], [0.401186, 0.085236, 34.049557], [0.401186, 0.085236, 42.215528], [2.488814, 2.975236, 25.883586], [2.488814, 2.975236, 34.049557], [2.488814, 2.975236, 42.215528], [1.258834, 1.631939, 28.222712], [1.258834, 1.631939, 36.388683], [1.258834, 1.631939, 44.554654], [4.148834, 1.258061, 27.627445], [4.148834, 1.258061, 35.793416], [4.148834, 1.258061, 43.959387], [1.631166, 4.521939, 28.222712], [1.631166, 4.521939, 36.388683], [1.631166, 4.521939, 44.554654], [4.521166, 4.148061, 27.627445], [4.521166, 4.148061, 35.793416], [4.521166, 4.148061, 43.959387], [5.378814, 5.694764, 21.8006], [5.378814, 5.694764, 29.966571], [5.378814, 5.694764, 38.132542], [5.378814, 5.694764, 46.298513], [3.291186, 2.804764, 29.966571], [3.291186, 2.804764, 38.132542], [3.291186, 2.804764, 46.298513], [0.0, 0.0, 23.842093], [0.0, 0.0, 32.008064], [0.0, 0.0, 40.174035], [2.89, 2.89, 23.842093], [2.89, 2.89, 32.008064], [2.89, 2.89, 40.174035], [2.89, 2.89, 0.0], [0.0, 0.0, 27.925078], [0.0, 0.0, 36.091049], [0.0, 0.0, 44.25702], [2.89, 2.89, 27.925078], [2.89, 2.89, 36.091049], [2.89, 2.89, 44.25702], [2.920669, 5.63306, 25.883586], [2.920669, 5.63306, 34.049557], [2.920669, 5.63306, 42.215528], [5.749331, 2.74306, 25.883586], [5.749331, 2.74306, 34.049557], [5.749331, 2.74306, 42.215528], [2.859331, 0.14694, 21.8006], [2.859331, 0.14694, 29.966571], [2.859331, 0.14694, 38.132542], [2.859331, 0.14694, 46.298513], [0.030669, 3.03694, 29.966571], [0.030669, 3.03694, 38.132542], [0.030669, 3.03694, 46.298513]]}, "structure_after_relaxing_A": {"symbols": ["O", "O", "O", "O", "O", "O", "O", "O", "O", "O", "O", "O", "O", "O", "O", "O", "O", "O", "O", "O", "O", "O", "O", "O", "O", "O", "O", "O", "O", "O", "O", "O", "O", "Nb", "Nb", "Nb", "Nb", "Nb", "Nb", "Nb", "Nb", "Nb", "Nb", "Nb", "K", "K", "K", "K", "K", "K", "K", "K", "K", "K", "K", "O", "O", "O", "O", "O", "O", "O", "O", "O", "O", "O", "O", "O", "O", "O", "O", "O", "O", "O", "O", "O", "O", "O", "O", "O", "O", "O", "O", "O", "O", "O", "O", "O", "O", "O", "O", "O", "O", "O", "Hf", "Hf", "Hf", "Hf", "Hf", "Hf", "Hf", "Hf", "Hf", "Hf", "Hf", "Hf", "Hf", "Sr", "Sr", "Sr", "Sr", "Sr", "Sr", "Sr", "Sr", "Sr", "Sr", "Sr", "Sr", "Sr"], "cell": [[5.78, 0.0, 0.0], [0.0, 5.78, 0.0], [0.0, 0.0, 48.340006]], "positions": [[1.406681, 1.418411, 48.095205], [1.445004, 1.444995, 7.927456], [1.408391, 1.414777, 15.847457], [4.335004, 1.445005, 7.927526], [4.301583, 1.475842, 15.868983], [1.413861, 4.37654, 48.080062], [1.444996, 4.334995, 7.927456], [1.409444, 4.364835, 15.84375], [4.334996, 4.335005, 7.927526], [4.30141, 4.306432, 15.865877], [0.093316, 5.774, 1.961337], [4.8e-05, 5.779989, 9.909364], [-0.014003, 5.772864, 17.840931], [2.869208, 2.890737, 2.035526], [2.889952, 2.889989, 9.909364], [2.796725, 2.894923, 17.820923], [1.462802, 1.472018, 3.996054], [1.445004, 1.444995, 11.891272], [1.450211, 1.391666, 19.896817], [4.370308, 1.410038, 3.947932], [4.335004, 1.445005, 11.891201], [4.304926, 1.466119, 19.747101], [1.464596, 4.315076, 3.99825], [1.444996, 4.334995, 11.891272], [1.443805, 4.386993, 19.905215], [4.369028, 4.374242, 3.950608], [4.334996, 4.335005, 11.891201], [4.283997, 4.342438, 19.775447], [5.791405, 0.001359, 5.946586], [5.779952, 1.1e-05, 13.873109], [2.932406, 2.889953, 5.961112], [2.890048, 2.890011, 13.873109], [2.995455, 2.837372, 21.7347], [-0.053537, 0.033387, -0.004082], [0.0, 0.0, 7.927491], [0.190737, 9.2e-05, 15.853667], [2.89, 2.89, 7.927491], [3.077409, 2.892026, 15.858335], [-0.187099, 0.00253, 3.975369], [0.0, 0.0, 11.891237], [0.172224, 0.005354, 19.823353], [2.67855, 2.893881, 3.965095], [2.89, 2.89, 11.891237], [3.085664, 2.899606, 19.808241], [2.827828, 5.795558, 1.995936], [2.889981, 5.779989, 9.909364], [2.983971, 5.784952, 17.806109], [-0.077798, 2.906046, 1.999053], [1.9e-05, 2.889989, 9.909364], [0.103883, 2.892332, 17.829984], [2.843358, 0.00185, 5.975431], [2.890019, 1.1e-05, 13.873109], [5.724069, 2.891063, 5.974898], [5.779981, 2.890011, 13.873109], [5.843709, 2.917213, 21.825533], [1.328426, 1.582966, 23.726572], [1.258834, 1.631939, 31.71043], [1.255292, 1.633831, 39.883573], [4.187492, 1.269816, 24.02251], [4.148834, 1.258061, 32.305698], [4.14308, 1.251568, 40.469269], [4.378727, 1.420329, 0.004292], [1.707137, 4.569225, 23.610866], [1.631166, 4.521939, 31.71043], [1.634035, 4.524785, 39.879931], [4.513947, 4.179014, 24.087694], [4.521166, 4.148061, 32.305698], [4.527011, 4.141524, 40.468238], [4.361482, 4.382497, -0.015897], [0.354651, 0.0377, 25.884777], [0.401186, 0.085236, 34.049557], [0.380574, 0.079677, 42.215901], [2.540044, 2.992463, 25.884823], [2.488814, 2.975236, 34.049557], [2.507485, 2.979262, 42.211129], [1.258, 1.63673, 28.195431], [1.258834, 1.631939, 36.388683], [1.20243, 1.68258, 44.498947], [4.143476, 1.246553, 27.626015], [4.148834, 1.258061, 35.793416], [4.116113, 1.224142, 44.009415], [1.643092, 4.526847, 28.221283], [1.631166, 4.521939, 36.388683], [1.677127, 4.569391, 44.510887], [4.547476, 4.1256, 27.656202], [4.521166, 4.148061, 35.793416], [4.55031, 4.118451, 44.028445], [5.552441, 5.782278, 21.72554], [5.38269, 5.700947, 29.968729], [5.378814, 5.694764, 38.132542], [5.515077, 5.754774, 46.317713], [3.289905, 2.796457, 29.969073], [3.291186, 2.804764, 38.132542], [3.1789, 2.818932, 46.291254], [0.055505, -0.021969, 23.853347], [0.0, 0.0, 32.008064], [-0.003626, -0.00065, 40.169343], [2.887281, 2.886419, 23.861078], [2.89, 2.89, 32.008064], [2.892811, 2.88975, 40.169406], [2.86298, 2.926854, -0.017904], [-0.001662, -0.001592, 27.928695], [0.0, 0.0, 36.091049], [0.015504, -0.007414, 44.250845], [2.903008, 2.896714, 27.929107], [2.89, 2.89, 36.091049], [2.869561, 2.879225, 44.251505], [2.9216, 5.661368, 25.835661], [2.920669, 5.63306, 34.049557], [2.91543, 5.627947, 42.222428], [5.768107, 2.752491, 25.858193], [5.749331, 2.74306, 34.049557], [5.752164, 2.740155, 42.226079], [2.981097, 0.070117, 21.836367], [2.860771, 0.150099, 29.961578], [2.859331, 0.14694, 38.132542], [2.885972, 0.08006, 46.340543], [0.034417, 3.03637, 29.956022], [0.030669, 3.03694, 38.132542], [-0.029471, 2.966355, 46.339043]]}}, "run_times": ["r²SCAN relaxation of a strained layer in the DFT code, 4 runs (20 atoms): 47 to 96 s each on 16 vCPUs (Intel Xeon).", "r²SCAN bands and permittivity of a strained layer in the DFT code, 2 runs (20 atoms): 124 to 147 s each on 16 vCPUs (Intel Xeon).", "r²SCAN, HSE06, dielectric-dependent hybrid and spin–orbit levels of a strained layer in the DFT code, 2 runs (20 atoms): 56 to 177 s each on 16 vCPUs (AMD EPYC).", "r²SCAN relaxation of the superlattice (120 atoms): 264 s on 16 vCPUs (AMD EPYC)."]}